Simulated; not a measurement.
{"formula": "Sr4TeSe3", "space_group": "P2/c", "property": "phonon spectrum", "method": {"name": "harmonic phonons by finite displacements in r²SCAN+rVV10", "program": "The DFT code for the forces and phonopy 4.13 for the interpolation, with our own scripts for the force constants and sums", "known_error": "In our tests of r²SCAN on insulators without moments, the highest optical frequency at Γ, without any longitudinal shift, was typically 1.3% from the measured one (91 crystals) and the entropy at 298 K 1.2% (62), with nine in ten within about 6 and 4%, but one soft polar mode was 30% too low."}, "notes": ["The force constants are from frozen waves at 8 distinct wavevectors, on a superlattice that is at least 15 Å across.", "The LO–TO splitting is from Born charges and ε∞ found by perturbation theory with r²SCAN.", "The optical frequencies at Γ are without the shift of the longitudinal modes.", "The sums over the modes are given whether or not the crystal survives to each temperature, and leave out anharmonicity and thermal expansion.", "An instability between the calculated wavevectors could be missed, as could a weak one to a uniform strain.", "The Debye temperature is that of a Debye spectrum with the same mean frequency, and can lie far from the usual one, which rests on the sound waves.", "The dispersion's lines are in the reciprocal axes of the conventional cell, and run from Γ up to the wave that doubles the primitive cell. A point with * is interpolated, which is least sure for the lowest branches, and can make a real mode imaginary. At ζ = 0 the longitudinal modes have their shift for that direction.", "Wavevectors q are in the reciprocal axes of the conventional cell.", "The values leave out spin–orbit coupling.", "The remaining notes are on the crystal's structure and ground state.", "The gap in r²SCAN+rVV10 is typically 20 to 30% too narrow, by our tests.", "With spin–orbit coupling a gap in r²SCAN+rVV10 is usually too narrow, so it needn't be nearer the real one than the gap without."], "values": {"has_imaginary_modes": false, "highest_frequency_cm-1": 199, "optical_frequencies_at_gamma_cm-1": [61, 62, 68, 70, 82, 83, 85, 86, 88, 89, 97, 97, 97, 106, 106, 109, 109, 110, 110, 113, 115, 115, 120, 121, 121, 125, 125, 127, 128, 130, 130, 130, 134, 139, 140, 149, 151, 152, 154, 155, 156, 157, 157, 166, 167], "highest_longitudinal_frequency_at_gamma_cm-1": 199, "frequencies_at_zone_boundary_cm-1": {"q = (0, 1/2, 0)": [37, 39, 54, 55, 72, 72, 73, 80, 84, 84, 86, 86, 86, 96, 96, 97, 98, 98, 102, 106, 110, 111, 114, 116, 116, 119, 123, 124, 125, 126, 130, 130, 132, 136, 136, 139, 139, 143, 144, 150, 150, 150, 153, 155, 157, 157, 182, 192], "q = (1/2, 0, 1/2)": [46, 46, 47, 47, 61, 61, 63, 63, 73, 73, 88, 88, 95, 95, 97, 97, 105, 105, 108, 108, 110, 110, 112, 112, 114, 114, 124, 124, 126, 126, 129, 129, 131, 131, 138, 138, 147, 147, 151, 151, 154, 154, 157, 157, 162, 162, 167, 167], "q = (1/2, 1/2, 0)": [53, 55, 55, 58, 68, 68, 72, 76, 76, 77, 82, 83, 88, 94, 95, 102, 105, 107, 108, 110, 111, 113, 114, 116, 118, 122, 122, 125, 127, 128, 129, 130, 132, 132, 134, 136, 139, 140, 145, 146, 150, 152, 154, 154, 164, 164, 171, 173], "q = (0, 1/2, 1/2)": [53, 53, 57, 57, 69, 69, 71, 71, 76, 76, 86, 86, 90, 90, 99, 99, 106, 106, 109, 109, 112, 112, 114, 114, 120, 120, 124, 124, 127, 127, 130, 130, 132, 132, 135, 135, 137, 137, 147, 147, 152, 152, 153, 153, 164, 164, 173, 173], "q = (1/2, 0, 0)": [58, 58, 62, 62, 72, 72, 74, 77, 78, 82, 83, 84, 88, 89, 92, 94, 94, 98, 102, 104, 108, 109, 111, 114, 115, 120, 121, 121, 126, 127, 127, 131, 132, 137, 137, 138, 139, 144, 144, 147, 150, 152, 153, 156, 157, 158, 185, 192], "q = (0, 0, 1/2)": [59, 59, 60, 60, 72, 72, 77, 77, 82, 82, 84, 84, 87, 87, 91, 91, 98, 98, 103, 103, 107, 107, 113, 113, 116, 116, 123, 123, 125, 125, 130, 130, 134, 134, 138, 138, 141, 141, 147, 147, 151, 151, 155, 155, 156, 156, 189, 189], "q = (1/2, 1/2, 1/2)": [62, 62, 66, 66, 71, 71, 72, 72, 76, 76, 77, 77, 83, 83, 87, 87, 102, 102, 111, 111, 113, 113, 115, 115, 119, 119, 122, 122, 124, 124, 130, 130, 131, 131, 137, 137, 139, 139, 143, 143, 151, 151, 154, 154, 171, 171, 175, 175]}, "dispersion_cm-1": {"(ζ, 0, 0)": {"ζ = 0": [0, 0, 0, 61, 62, 68, 70, 83, 83, 85, 85, 89, 89, 97, 97, 97, 106, 106, 109, 110, 110, 110, 113, 115, 117, 120, 121, 121, 125, 125, 127, 130, 130, 130, 134, 136, 140, 146, 149, 151, 153, 154, 156, 157, 157, 167, 167, 198], "ζ = 1/4*": [31, 32, 44, 66, 71, 71, 72, 78, 79, 82, 85, 86, 88, 90, 96, 97, 101, 102, 104, 108, 110, 111, 113, 114, 119, 120, 121, 123, 126, 126, 128, 131, 131, 132, 134, 135, 139, 142, 146, 147, 152, 153, 154, 156, 159, 164, 177, 196], "ζ = 1/2": [58, 58, 62, 62, 72, 72, 74, 77, 78, 82, 83, 84, 88, 89, 92, 94, 94, 98, 102, 104, 108, 109, 111, 114, 115, 120, 121, 121, 126, 127, 127, 131, 132, 137, 137, 138, 139, 144, 144, 147, 150, 152, 153, 156, 157, 158, 185, 192]}, "(0, ζ, 0)": {"ζ = 0": [0, 0, 0, 61, 62, 68, 70, 82, 83, 85, 85, 89, 89, 97, 97, 97, 106, 106, 109, 109, 110, 110, 113, 115, 115, 120, 121, 121, 125, 125, 128, 130, 130, 130, 134, 139, 140, 142, 151, 152, 153, 154, 155, 156, 157, 166, 167, 198], "ζ = 1/4*": [20, 28, 38, 55, 66, 73, 76, 79, 82, 84, 85, 87, 90, 96, 97, 97, 100, 102, 105, 108, 109, 111, 112, 115, 119, 121, 122, 124, 124, 128, 129, 129, 131, 132, 134, 139, 140, 141, 141, 151, 152, 152, 155, 157, 159, 162, 174, 196], "ζ = 1/2": [37, 39, 54, 55, 72, 72, 73, 80, 84, 84, 86, 86, 86, 96, 96, 97, 98, 98, 102, 106, 110, 111, 114, 116, 116, 119, 123, 124, 125, 126, 130, 130, 132, 136, 136, 139, 139, 143, 144, 150, 150, 150, 153, 155, 157, 157, 182, 192]}, "(0, 0, ζ)": {"ζ = 0": [0, 0, 0, 61, 62, 68, 70, 83, 83, 85, 85, 89, 89, 97, 97, 97, 106, 106, 109, 109, 110, 110, 114, 115, 116, 120, 121, 121, 125, 125, 127, 129, 130, 130, 134, 139, 140, 142, 149, 151, 154, 155, 156, 157, 157, 167, 167, 198], "ζ = 1/4*": [31, 31, 44, 66, 70, 72, 72, 79, 80, 81, 84, 86, 88, 91, 98, 98, 100, 100, 106, 108, 109, 111, 112, 113, 119, 120, 121, 122, 126, 127, 130, 130, 131, 133, 134, 136, 136, 143, 148, 148, 151, 152, 153, 158, 158, 163, 178, 195], "ζ = 1/2": [59, 59, 60, 60, 72, 72, 77, 77, 82, 82, 84, 84, 87, 87, 91, 91, 98, 98, 103, 103, 107, 107, 113, 113, 116, 116, 123, 123, 125, 125, 130, 130, 134, 134, 138, 138, 141, 141, 147, 147, 151, 151, 155, 155, 156, 156, 189, 189]}}, "density_of_states": {"bin_width_cm-1": 10, "percent_of_modes": [0, 0, 0, 1, 2, 3, 6, 7, 8, 8, 7, 11, 12, 11, 7, 10, 3, 2, 1, 1]}, "mean_frequency_cm-1": 114, "mean_frequency_by_element_cm-1": {"Sr": 114, "Te": 100, "Se": 118}, "debye_temperature_of_the_mean_frequency_K": 218, "widest_gap_cm-1": 0, "zero_point_energy_meV_per_atom": 21.1, "vibrational_free_energy_meV_per_atom": {"50 K": 20, "100 K": 14, "200 K": -12, "298 K": -49, "600 K": -210, "1000 K": -482}, "vibrational_entropy_J_per_K_mol_atoms": {"50 K": 5.7, "100 K": 16.8, "200 K": 32.1, "298 K": 41.6, "600 K": 58.8, "1000 K": 71.5}, "isochoric_heat_capacity_J_per_K_mol_atoms": {"50 K": 11.4, "100 K": 19.9, "200 K": 23.5, "298 K": 24.3, "600 K": 24.8, "1000 K": 24.9}, "isochoric_specific_heat_at_298_K_J_per_g_K": 0.272, "mean_on_site_force_constant_N_per_m": {"Sr": 73, "Te": 83, "Se": 70}, "rms_displacement_along_one_axis_at_298_K_Å": {"Sr": 0.101, "Te": 0.097, "Se": 0.099}, "rms_displacement_along_one_axis_at_0_K_Å": {"Sr": 0.044, "Te": 0.039, "Se": 0.045}, "rms_displacement_by_axis_at_298_K_Å": {"Sr": {"a": 0.101, "b": 0.101, "c": 0.101}, "Te": {"a": 0.097, "b": 0.096, "c": 0.097}, "Se": {"a": 0.099, "b": 0.099, "c": 0.099}}}, "structure": {"cell": {"a": 7.779, "b": 8.989, "c": 7.776, "beta": 109.5}, "sites": [["Sr", "4g", 0.2522, 0.1184, 0.0073], ["Sr", "4g", 0.2626, 0.3679, 0.4981], ["Te", "2e", 0, 0.6256, 0.25], ["Se", "2e", 0, 0.1233, 0.25], ["Se", "2f", 0.5, 0.3731, 0.25], ["Se", "2f", 0.5, 0.8769, 0.25]], "relaxed_in": "r²SCAN+rVV10", "starting_structure": "a calculated one from the Alexandria database"}, "ground_state": {"method": "r²SCAN+rVV10", "program": "dft", "energy_above_hull_meV_per_atom": 17, "magnetic_order": "none"}, "notes_on_the_results": {"notes": ["The zone's boundary is listed only where a wave doubles the cell. The softest mode there has 45% of its kinetic energy on Sr, 33% on Te and 22% on Se.", "The spectrum has no gap wider than 6 cm⁻¹."]}, "run_times": {"this_property": ["r²SCAN+rVV10 single point, 115 runs: from 15 s (16 atoms, 4×4×4 k-mesh) to 2.5 min (32 atoms, 32 k-points) on 16 vCPUs, summing to 2.0 h.", "r²SCAN DFPT permittivity and Born charges with their ground state (16 atoms, 36 k-points, further k-points of its own for the field's response): 1.8 min on 16 vCPUs (Intel Xeon).", "phonopy, phonon spectrum and thermal properties from given force constants (16 atoms): 5 s on 4 vCPUs (AMD EPYC).", "phonopy, phonon density of states from given force constants (16 atoms): 4 s on 4 vCPUs (AMD EPYC).", "phonopy, phonon dispersion from given force constants (16 atoms): 2 s on 4 vCPUs (AMD EPYC).", "Together these used 32 vCPU-hours."]}}